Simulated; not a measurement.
{"material": "Tl(0001) on BaF₂(111) (fluorite structure)", "family": "metal films on oxides and halides", "design": {"metal": "Tl(0001)", "substrate": "BaF2(111)"}, "interface": "Tl(0001) on BaF₂(111) (fluorite structure)", "metal_structure": "hcp", "model": "A clean film on a clean face, at 0 K. It is strained to a common cell with at least six of its atoms to a layer, and never to a smaller one or a multiple of that, even where the two lattices match, so it usually meets the face at many different sites. The work of adhesion is the work to part them, or twice the metal's surface energy if that is less. The contact angle follows from it by the Young–Dupré equation.", "method": "r²SCAN+rVV10 with PAW at 450 eV, in the DFT code. The learned potential PET-MAD searched for the face's reconstruction and the film's placing, and DFT relaxed the lowest that it found, with the ceramic's lower half held and the film's outer layers rigid. There is no dipole correction. Each material's crystal and surface energy, and an insulator's band edges, were calculated once beforehand, and aren't among this design's timed runs.", "check_against_measurements": {"summary": "The work of adhesion was compared with published wetting, mostly read at second hand (Harding 1970, Ogino 1973, Li 1992, Gladkikh 2015, and others). Nearly all is of liquid drops, whose works were divided by 0.78, the median ratio of the liquids' measured tensions to the calculated surface energies. On 46 pairs, changes were 0.73 J/m² off, against 0.84 for predicting none, but changes of substrate alone were no better than predicting none, and Fe, Co and Ni on silica came out about 1 J/m² too low. So the least change is supported only for a change of metal. A single contact angle, fitted to all pairs, does better, at 0.60. Pairs that reacted in the laboratory were left out, though some are allowed here, such as Ti on MgO. The angle was not scored, and the height and the barrier are unchecked. Three pairs that were found later, on Y₂O₃ and BaTiO₃, were missed by 0.4 to 0.6 J/m², and leave those figures nearly as they are. Only 16 of the listed crystals were compared, so the rest are unchecked, as are films of Sb, Bi and compounds.", "properties": {"work of adhesion": {"bar": "missed, with an error in a change of 0.73 J/m² where at most 0.45 was allowed, and 73% of signs right where 80% were needed", "least_change_taken_as_resolved": "0.8 J/m²"}}, "failed": {"a work of adhesion's change between two substrates": "an error in a change of 0.68 J/m², against a bar of 0.45 and 0.60 for predicting no change"}}, "work_of_adhesion_J_per_m2": 0.32, "work_to_part_J_per_m2": 0.32, "work_to_part_before_sides_relax_J_per_m2": 0.33, "work_to_part_by_PET_MAD_J_per_m2": 0.2, "given_back_as_sides_relax_J_per_m2": {"film": 0.01, "ceramic": 0.0}, "contact_angle_degrees": 108, "metal_surface_energy_J_per_m2": 0.47, "ceramic_surface_energy_mean_of_both_faces_J_per_m2": 0.43, "first_layer_above_highest_ceramic_atom_angstrom": 2.85, "first_layer_to_nearest_ceramic_atom": {"Tl–F": {"least_angstrom": 2.78, "mean_angstrom": 3.25, "film_atoms": 14, "film_atoms_near_the_least": 5, "near_means_within_angstrom": 0.35}, "Tl–Ba": {"least_angstrom": 3.83, "mean_angstrom": 4.02, "film_atoms": 14, "film_atoms_near_the_least": 12, "near_means_within_angstrom": 0.35}}, "in_the_top_angstrom_of_a_cell_of_the_bare_face": "1 F and 1 Ba", "area_angstrom2": 148.0, "film_principal_strains": [0.054, -0.049], "angle_as_laid_between_film_shortest_in_plane_bond_and_face_shortest_repeat_degrees": 8.9, "k_mesh": [2, 2, 1], "electron_barrier_with_HSE06_edges_eV": 3.0, "ceramic_HSE06_gap_on_its_mesh_eV": 8.87, "barrier_range_over_the_middle_atoms_eV": 0.08, "barrier_definition": "The bulk's HSE06 conduction edge, lined up on the electrostatic potential at the slab's middle atoms, less the slab's r²SCAN+rVV10 Fermi level. The range is the span of those atoms' line-ups. That span is between single sites of a thin, relaxed slab, and isn't the mean's error. In 173 test designs the innermost atoms alone moved the mean by at most about 0.25 eV.", "bulk_HSE06_and_r2SCAN_edges_seconds_on_16_CPUs": 5, "structure_relaxed_by_PET_MAD": {"cell_angstrom": [[8.714, 7.546, 0.0], [-6.535, 11.319, 0.0], [0.0, 0.0, 31.09]], "elements": ["F", "F", "F", "F", "F", "F", "F", "F", "F", "Ba", "Ba", "Ba", "Ba", "Ba", "Ba", "Ba", "Ba", "Ba", "F", "F", "F", "F", "F", "F", "F", "F", "F", "F", "F", "F", "F", "F", "F", "F", "F", "F", "Ba", "Ba", "Ba", "Ba", "Ba", "Ba", "Ba", "Ba", "Ba", "F", "F", "F", "F", "F", "F", "F", "F", "F", "F", "F", "F", "F", "F", "F", "F", "F", "F", "Ba", "Ba", "Ba", "Ba", "Ba", "Ba", "Ba", "Ba", "Ba", "F", "F", "F", "F", "F", "F", "F", "F", "F", "Tl", "Tl", "Tl", "Tl", "Tl", "Tl", "Tl", "Tl", "Tl", "Tl", "Tl", "Tl", "Tl", "Tl", "Tl", "Tl", "Tl", "Tl", "Tl", "Tl", "Tl", "Tl", "Tl", "Tl", "Tl", "Tl", "Tl", "Tl", "Tl", "Tl", "Tl", "Tl", "Tl", "Tl", "Tl", "Tl", "Tl", "Tl", "Tl", "Tl", "Tl", "Tl", "Tl", "Tl", "Tl", "Tl", "Tl", "Tl", "Tl", "Tl", "Tl", "Tl", "Tl", "Tl", "Tl", "Tl"], "positions_angstrom": [[0.006, 10.062, 5.5], [2.184, 13.835, 5.5], [-4.351, 10.062, 5.5], [2.184, 6.288, 5.5], [4.362, 10.062, 5.5], [-2.173, 6.288, 5.5], [-2.173, 13.835, 5.5], [6.541, 6.288, 5.5], [0.006, 2.515, 5.5], [-2.176, 8.804, 6.322], [0.002, 12.577, 6.322], [2.18, 16.35, 6.322], [0.002, 5.03, 6.322], [2.18, 8.804, 6.322], [4.359, 12.577, 6.322], [-4.355, 12.577, 6.322], [4.359, 5.03, 6.322], [6.537, 8.804, 6.322], [-4.351, 7.547, 7.232], [-2.172, 11.32, 7.232], [0.006, 15.093, 7.232], [-2.172, 3.774, 7.232], [0.006, 7.547, 7.232], [2.184, 11.32, 7.232], [-6.529, 11.32, 7.232], [2.184, 3.774, 7.232], [4.363, 7.547, 7.232], [-2.177, 8.805, 8.972], [0.002, 12.578, 8.972], [2.18, 16.351, 8.972], [0.002, 5.032, 8.972], [2.18, 8.805, 8.972], [4.358, 12.578, 8.972], [-4.355, 12.578, 8.972], [4.358, 5.032, 8.972], [6.537, 8.805, 8.972], [-4.357, 7.546, 9.886], [-2.178, 11.319, 9.886], [0.0, 15.092, 9.886], [-2.178, 3.773, 9.886], [0.0, 7.546, 9.886], [2.178, 11.319, 9.886], [0.0, 0.0, 9.886], [2.178, 3.773, 9.886], [4.357, 7.546, 9.886], [0.004, 10.062, 10.844], [2.18, 13.839, 10.834], [-4.353, 10.062, 10.849], [2.182, 6.289, 10.847], [4.36, 10.063, 10.849], [-2.174, 6.291, 10.849], [-2.175, 13.836, 10.832], [6.538, 6.293, 10.847], [0.002, 2.514, 10.847], [-4.354, 7.548, 12.59], [-2.172, 11.321, 12.587], [-0.003, 15.101, 12.583], [-2.178, 3.778, 12.6], [0.008, 7.544, 12.591], [2.18, 11.328, 12.592], [-6.528, 11.313, 12.6], [2.181, 3.769, 12.589], [4.354, 7.547, 12.597], [0.007, 10.052, 13.463], [2.18, 13.845, 13.438], [-4.347, 10.055, 13.473], [2.174, 6.29, 13.47], [4.358, 10.067, 13.472], [-2.17, 6.292, 13.477], [-2.182, 13.831, 13.435], [6.53, 6.304, 13.465], [-0.006, 2.509, 13.468], [-2.165, 8.811, 14.377], [0.008, 12.59, 14.392], [2.16, 16.345, 14.407], [0.014, 5.01, 14.396], [2.187, 8.812, 14.404], [4.342, 12.604, 14.409], [-4.329, 12.57, 14.407], [4.356, 5.011, 14.404], [6.529, 8.806, 14.395], [6.175, 10.724, 17.256], [7.121, 13.986, 17.403], [4.608, 16.636, 17.364], [8.605, 8.072, 17.304], [10.52, 14.58, 17.373], [7.916, 17.221, 17.34], [5.388, 19.96, 17.105], [9.546, 11.41, 17.143], [11.358, 17.727, 17.222], [8.898, 20.424, 17.062], [13.021, 11.895, 17.087], [3.762, 13.326, 17.1], [9.997, 23.638, 17.115], [13.952, 15.086, 17.289], [6.984, 8.98, 20.096], [7.965, 12.186, 20.088], [5.417, 14.905, 20.12], [2.922, 17.616, 20.095], [11.392, 12.732, 20.069], [8.851, 15.461, 20.124], [6.348, 18.18, 20.094], [10.438, 9.531, 20.041], [12.281, 16.0, 20.09], [9.795, 18.7, 20.073], [7.332, 21.373, 20.043], [13.222, 19.224, 20.061], [10.745, 21.91, 20.04], [14.792, 13.27, 20.054], [6.221, 10.8, 22.832], [7.155, 14.034, 22.832], [4.665, 16.729, 22.832], [8.711, 8.104, 22.832], [10.578, 14.573, 22.832], [8.088, 17.268, 22.832], [5.599, 19.963, 22.832], [9.645, 11.338, 22.832], [11.512, 17.807, 22.832], [9.022, 20.502, 22.832], [13.068, 11.878, 22.832], [3.732, 13.495, 22.832], [9.956, 23.736, 22.832], [14.001, 15.112, 22.832], [6.74, 8.823, 25.59], [7.674, 12.057, 25.59], [5.184, 14.752, 25.59], [2.694, 17.447, 25.59], [11.097, 12.596, 25.59], [8.607, 15.291, 25.59], [6.118, 17.986, 25.59], [10.163, 9.362, 25.59], [12.03, 15.83, 25.59], [9.541, 18.525, 25.59], [7.051, 21.22, 25.59], [12.964, 19.064, 25.59], [10.474, 21.76, 25.59], [14.52, 13.135, 25.59]]}, "structure_relaxed_by_DFT": {"cell_angstrom": [[8.714, 7.546, 0.0], [-6.535, 11.319, 0.0], [0.0, 0.0, 31.09]], "elements": ["F", "F", "F", "F", "F", "F", "F", "F", "F", "Ba", "Ba", "Ba", "Ba", "Ba", "Ba", "Ba", "Ba", "Ba", "F", "F", "F", "F", "F", "F", "F", "F", "F", "F", "F", "F", "F", "F", "F", "F", "F", "F", "Ba", "Ba", "Ba", "Ba", "Ba", "Ba", "Ba", "Ba", "Ba", "F", "F", "F", "F", "F", "F", "F", "F", "F", "F", "F", "F", "F", "F", "F", "F", "F", "F", "Ba", "Ba", "Ba", "Ba", "Ba", "Ba", "Ba", "Ba", "Ba", "F", "F", "F", "F", "F", "F", "F", "F", "F", "Tl", "Tl", "Tl", "Tl", "Tl", "Tl", "Tl", "Tl", "Tl", "Tl", "Tl", "Tl", "Tl", "Tl", "Tl", "Tl", "Tl", "Tl", "Tl", "Tl", "Tl", "Tl", "Tl", "Tl", "Tl", "Tl", "Tl", "Tl", "Tl", "Tl", "Tl", "Tl", "Tl", "Tl", "Tl", "Tl", "Tl", "Tl", "Tl", "Tl", "Tl", "Tl", "Tl", "Tl", "Tl", "Tl", "Tl", "Tl", "Tl", "Tl", "Tl", "Tl", "Tl", "Tl", "Tl", "Tl"], "positions_angstrom": [[0.006, 10.062, 5.5], [2.184, 13.835, 5.5], [-4.351, 10.062, 5.5], [2.184, 6.288, 5.5], [4.362, 10.062, 5.5], [-2.173, 6.288, 5.5], [-2.173, 13.835, 5.5], [6.541, 6.288, 5.5], [0.006, 2.515, 5.5], [-2.176, 8.804, 6.322], [0.002, 12.577, 6.322], [2.18, 16.35, 6.322], [0.002, 5.03, 6.322], [2.18, 8.804, 6.322], [4.359, 12.577, 6.322], [-4.355, 12.577, 6.322], [4.359, 5.03, 6.322], [6.537, 8.804, 6.322], [-4.351, 7.547, 7.232], [-2.172, 11.32, 7.232], [0.006, 15.093, 7.232], [-2.172, 3.774, 7.232], [0.006, 7.547, 7.232], [2.184, 11.32, 7.232], [-6.529, 11.32, 7.232], [2.184, 3.774, 7.232], [4.363, 7.547, 7.232], [-2.177, 8.805, 8.972], [0.002, 12.578, 8.972], [2.18, 16.351, 8.972], [0.002, 5.032, 8.972], [2.18, 8.805, 8.972], [4.358, 12.578, 8.972], [-4.355, 12.578, 8.972], [4.358, 5.032, 8.972], [6.537, 8.805, 8.972], [-4.357, 7.546, 9.886], [-2.178, 11.319, 9.886], [0.0, 15.092, 9.886], [-2.178, 3.773, 9.886], [0.0, 7.546, 9.886], [2.178, 11.319, 9.886], [0.0, 0.0, 9.886], [2.178, 3.773, 9.886], [4.357, 7.546, 9.886], [0.001, 10.062, 10.802], [2.177, 13.836, 10.794], [-4.357, 10.062, 10.808], [2.18, 6.288, 10.806], [4.357, 10.061, 10.805], [-2.179, 6.289, 10.804], [-2.178, 13.835, 10.794], [6.535, 6.29, 10.806], [-0.001, 2.514, 10.804], [-4.362, 7.545, 12.542], [-2.175, 11.322, 12.541], [-0.004, 15.095, 12.543], [-2.184, 3.774, 12.545], [0.006, 7.543, 12.538], [2.179, 11.324, 12.54], [-6.535, 11.315, 12.548], [2.181, 3.77, 12.543], [4.355, 7.544, 12.548], [0.003, 10.049, 13.442], [2.179, 13.842, 13.424], [-4.352, 10.059, 13.453], [2.174, 6.286, 13.45], [4.358, 10.06, 13.447], [-2.173, 6.292, 13.447], [-2.183, 13.83, 13.426], [6.533, 6.298, 13.448], [-0.004, 2.514, 13.447], [-2.175, 8.807, 14.24], [0.003, 12.578, 14.24], [2.168, 16.345, 14.255], [0.003, 5.026, 14.246], [2.182, 8.809, 14.256], [4.35, 12.591, 14.26], [-4.346, 12.574, 14.249], [4.357, 5.021, 14.253], [6.533, 8.809, 14.258], [6.248, 10.648, 17.04], [7.147, 13.906, 17.223], [4.629, 16.552, 17.242], [8.647, 7.969, 17.095], [10.485, 14.519, 17.241], [7.959, 17.149, 17.24], [5.482, 19.846, 17.056], [9.631, 11.273, 17.081], [11.408, 17.666, 17.076], [8.941, 20.37, 16.996], [13.025, 11.846, 17.028], [3.781, 13.282, 17.014], [9.977, 23.597, 17.033], [13.924, 15.05, 17.124], [6.988, 8.952, 19.85], [7.95, 12.158, 19.863], [5.432, 14.872, 19.91], [2.923, 17.604, 19.886], [11.374, 12.716, 19.871], [8.843, 15.43, 19.931], [6.342, 18.147, 19.904], [10.414, 9.496, 19.841], [12.278, 15.972, 19.883], [9.795, 18.681, 19.862], [7.313, 21.369, 19.831], [13.24, 19.184, 19.829], [10.752, 21.904, 19.833], [14.788, 13.272, 19.845], [6.206, 10.848, 22.491], [7.14, 14.082, 22.491], [4.65, 16.777, 22.491], [8.696, 8.153, 22.491], [10.563, 14.621, 22.491], [8.073, 17.316, 22.491], [5.584, 20.011, 22.491], [9.629, 11.387, 22.491], [11.496, 17.855, 22.491], [9.007, 20.55, 22.491], [13.052, 11.926, 22.491], [3.716, 13.543, 22.491], [9.94, 23.784, 22.491], [13.986, 15.16, 22.491], [6.725, 8.872, 25.25], [7.658, 12.106, 25.25], [5.169, 14.801, 25.25], [2.679, 17.496, 25.25], [11.081, 12.645, 25.25], [8.592, 15.34, 25.25], [6.102, 18.035, 25.25], [10.148, 9.411, 25.25], [12.015, 15.879, 25.25], [9.525, 18.574, 25.25], [7.036, 21.269, 25.25], [12.949, 19.113, 25.25], [10.459, 21.808, 25.25], [14.505, 13.184, 25.25]]}, "run_times": ["search of a film's placings with PET-MAD (137 atoms): 75 s on 16 vCPUs (AMD EPYC).", "r²SCAN+rVV10 relaxation of a slab, 5 runs (56 to 137 atoms): 28 to 685 s each on 16 vCPUs (AMD EPYC, Intel Xeon).", "r²SCAN+rVV10 levels of a slab (137 atoms): 62 s on 16 vCPUs (AMD EPYC)."]}